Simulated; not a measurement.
{"formula": "Gd2Cu2O2TeSe", "space_group": "P4mm", "property": "orbital make-up of the electronic states", "method": {"name": "r²SCAN, with Löwdin's projections of the states", "program": "our DFT code", "known_error": "In our tests on 61 crystals, our DFT code and VASP agreed within 0.05 eV on a centre and 1 point on a share nine times in ten, but another choice of orbitals often changes a share by 10 to 60% of itself, and typically moves a centre by 0.1 eV, or by 0.3 for an early metal's d and 0.7 for a metal's p."}, "notes": ["Our DFT code projects the states on free atoms' orbitals, made orthogonal by Löwdin's method, and our own script averages over energy, so counts and shares are approximate.", "A shell's centre is the mean energy of the middle 80% of its filled states, over all its element's atoms, and its marks are the means around their 10% and 90% points. Its count includes its share of the bonds, so a formally empty shell has one too.", "What a shell has below the lowest energy that is counted, as in the 2s bands of N, O and F, is left out, so its count can be short.", "r²SCAN puts Gd's filled 4f states about 3 eV too high, and its empty ones too low.", "Energies are from the valence-band top, and states are counted down to −12 eV, or −17 for Te 5s. A shell may have gaps between its marks, so its centre is a mean and needn't be a level. Weight in a distant band can pull a mark far out, and the centre too.", "The shares of the highest filled and the lowest empty state are means over any states that are degenerate with them. Those within 0.3 eV can differ, since a flatter band nearby can outweigh that state.", "The rest of the states lies in shells that aren't named, such as most elements' outer s, or in no orbital, as between the atoms. At the lowest empty state it is so large that the named shells are a poor description. Most metals' empty p shells aren't projected on, so their neighbours' counts and shares take in part of that weight.", "The d shell of Gd is wide enough to take in part of the neighbours' states, so its weight in the filled states can be too high.", "These states are calculated without spin–orbit coupling, which would split Gd 4f, Se 4p and Te 5p.", "The remaining notes are on the crystal's structure and ground state.", "The gap in r²SCAN is typically 20 to 30% too narrow, by our tests.", "With spin–orbit coupling a gap in r²SCAN is usually too narrow, so it needn't be nearer the real one than the gap without.", "r²SCAN can choose the wrong magnetic order, or give one to a crystal that really has none."], "caution": "The crystal's structure or ground state is in some doubt; see the notes after the results.", "values": {"filled_shells": {"Gd 5d": {"electrons_per_atom": 1.4, "centre_eV": -4.61, "lower_mark_eV": -6.2, "upper_mark_eV": -2.0}, "Gd 4f": {"electrons_per_atom": 7.1, "centre_eV": -5.06, "lower_mark_eV": -5.4, "upper_mark_eV": -4.4}, "Cu 3d": {"electrons_per_atom": 9.8, "centre_eV": -2.41, "lower_mark_eV": -3.9, "upper_mark_eV": -1.2}, "O 2p": {"electrons_per_atom": 4.8, "centre_eV": -4.38, "lower_mark_eV": -5.6, "upper_mark_eV": -3.1}, "Te 5s": {"electrons_per_atom": 1.7, "centre_eV": -11.76, "lower_mark_eV": -12.2, "upper_mark_eV": -8.5}, "Te 5p": {"electrons_per_atom": 4.8, "centre_eV": -3.21, "lower_mark_eV": -5.5, "upper_mark_eV": -0.6}, "Se 4p": {"electrons_per_atom": 4.9, "centre_eV": -4.01, "lower_mark_eV": -5.9, "upper_mark_eV": -1.0}}, "shares_within_0.3_eV_of_the_valence_band_top_percent": {"Te 5p": 44, "Cu 3d": 31, "Se 4p": 14, "Gd 5d": 6, "O 2p": 2, "Gd 4f": 1, "the rest": 2}, "shares_within_0.3_eV_of_the_conduction_band_bottom_percent": {"Gd 4f": 57, "Gd 5d": 15, "Se 4p": 2, "Cu 3d": 2, "O 2p": 1, "Te 5s": 1, "the rest": 21}, "shares_of_the_highest_filled_state_percent": {"Te 5p": 42, "Cu 3d": 30, "Se 4p": 18, "Gd 5d": 4, "O 2p": 4, "Gd 4f": 1, "the rest": 1}, "shares_of_the_lowest_empty_state_percent": {"Gd 5d": 13, "Se 4p": 9, "Cu 3d": 6, "Te 5s": 3, "Gd 4f": 3, "Te 5p": 1, "the rest": 66}}, "structure": {"cell": {"a": 3.966, "c": 9.062}, "sites": [["Gd", "1a", 0, 0, 0], ["Gd", "1b", 0.5, 0.5, 0.2498], ["Cu", "2c", 0.5, 0, 0.6534], ["O", "2c", 0.5, 0, 0.1254], ["Te", "1a", 0, 0, 0.4578], ["Se", "1b", 0.5, 0.5, 0.8194]], "relaxed_in": "r²SCAN", "starting_structure": "a calculated one from the Open Quantum Materials Database"}, "ground_state": {"method": "r²SCAN", "program": "our DFT code", "energy_above_hull_meV_per_atom": 49, "magnetic_order": "ferrimagnetic", "kind_of_order_is_decided_in_this_method": false}, "notes_on_the_results": {"notes": ["The remaining notes are on the crystal's structure and ground state.", "The magnetic order is undecided, since the lowest states are too close to rank with confidence. Its opposed Gd moments are equal, as in an antiferromagnet, and it counts as ferrimagnetic only because no symmetry relates their sites."]}, "run_times": {"this_property": ["Our DFT code, r²SCAN single point with density of states (8 atoms, 147 k-points, 1,176-point k-mesh for the density of states, spin-polarised): 55 s on 16 vCPUs (Intel Xeon)."]}}